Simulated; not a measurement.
{"formula": "BaSrIn2", "space_group": "Pmm2", "property": "Bader charges", "method": {"name": "r²SCAN, with Bader's analysis of the density", "program": "our DFT code", "known_error": "In our tests on over 100 crystals, our DFT code's and VASP's mean charges of an element differed by 0.01 e in the median, and by about 0.3 e at most, in perchlorates, where our DFT code's match a calculation with all the electrons."}, "notes": ["A Bader charge is not an oxidation state: in a salt it's usually smaller, and in an alloy it also counts how the atoms share the space.", "Our own script averages the atoms' charges, and gives any maximum of the density on a bond between two like atoms of a non-metal or metalloid to those atoms.", "Electrons between the atoms, as in an electride, count as an atom's unless the density has a maximum there."], "caution": "The crystal's structure or ground state is in some doubt; see the notes after the results.", "values": {"mean_charges_e": {"Ba": 1.07, "Sr": 1.28, "In": -1.17}, "mean_basin_volumes_Å3": {"Ba": 30.3, "Sr": 23.0, "In": 44.1}}, "structure": {"cell": {"a": 4.143, "b": 5.55, "c": 6.149}, "sites": [["Ba", "1a", 0, 0, 0], ["Sr", "1b", 0, 0.5, 0.413], ["In", "1c", 0.5, 0, 0.5263], ["In", "1d", 0.5, 0.5, 0.8647]], "relaxed_in": "r²SCAN", "starting_structure": "a calculated one from the Alexandria database"}, "ground_state": {"method": "r²SCAN", "program": "our DFT code", "energy_above_hull_meV_per_atom": 45, "magnetic_order": "none"}, "notes_on_the_results": {"notes": ["The remaining notes are on the crystal's structure and ground state.", "Another structure of this formula, one from Alexandria in space group P4/mmm, lies 16 meV per atom below the crystal."]}, "run_times": {"this_property": ["Our DFT code, r²SCAN single point with Bader charges (4 atoms, 1,512 k-points): 53 s on 4 vCPUs (Intel Xeon)."]}}